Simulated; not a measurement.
{"property": "adsorption energy", "adsorbate": "N", "adsorbate_name": "nitrogen atom", "adsorbate_formula": "N", "surface": "bare TiN(100)", "series": ["Adsorption of single atoms on bare TiN(100), changing the element", "Adsorption of NHx on bare TiN(100), changing the number of H", "Adsorption of N on the bare (100) faces of cubic nitrides and carbides, changing the compound", "Adsorption of N on the metals, nitrides and oxides that meet in selective deposition, changing the surface"], "definition": "The energy of the slab with one adsorbate, less those of the relaxed clean slab and the free adsorbate, so that a negative one means binding. It has no zero-point, thermal or spin–orbit term.", "method": "Plane-wave PAW DFT, with a dipole correction and Gaussian smearing of 0.2 eV, extrapolated to none. r²SCAN+rVV10 relaxed the slabs at a cutoff of 570 eV with a shifted 2×2 mesh, and their energies are single points with a Γ-centred 3×3 mesh. rev-vdW-DF2, vdW-DF2 and RPBE each relaxed the lowest structure and its references again, with no search of its own (so a looser form may be lower in it) and with the slab scaled to its own lattice, at 510 eV (570 for vdW-DF2). The free adsorbate is in a box, at Γ with 0.01 eV of smearing. The DFT code's cutoffs are the middle of a smooth edge, and its single points have its search for lower electronic states. The slab's runs have no spin, and that with the adsorbate was tested for a magnetic state.", "slab": "The slab was cut from the bulk crystal, with 4 atomic layers. The lowest 2 are held at the bulk's places. Its cell has 52 Ti and 52 N, and one adsorbate on one side, which is 0.86 per nm².", "search": "The learned potential PET-MAD with D3 and another learned potential proposed poses from 128 starts and 8 further moves. DFT took a few steps in 8 trials, and went on to relax 2. The search didn't look for reactions with the surface or for sites beneath it, which may lie lower. Starts were put in contact, so a barrier may lie between the gas and a structure here.", "known_errors": "Against 5 measured energies of small molecules on RuO₂, IrO₂ and TiN, r²SCAN+rVV10 failed our check. It missed them by 0.47 eV on average (41% of their mean), mostly binding too strongly. The other methods' errors in the energies were 31% in rev-vdW-DF2, 17% in vdW-DF2 and 36% in RPBE. Against the RPA on its own structures, on Cu, Ru, Mo and TiN, r²SCAN+rVV10 bound molecules more strongly by 0.42 eV on average (44%, in 38 cases), and atoms and radicals by 0.45 eV (12%, in 17). rev-vdW-DF2 did so by 21% and 13%. In 70 random cases, two searches that were at least as thorough as this one differed by over 0.05 eV in five (by up to 1.2 eV, or about 50%), and in a sixth only one of them found a minimum with the molecule whole. So a lower structure is missed in a few per cent or more. In 25 cases, 1.3 to 2 times the area moved the energy by 0.02 eV on average (1%), and 0.19 at most. On ten metallic faces two more held layers moved CO's and O's energies by 0.06 eV on average (2%), and by 0.13 at most. ", "adsorption_energy_eV": {"r²SCAN+rVV10": -3.84, "rev-vdW-DF2": -4.15, "vdW-DF2": -3.88, "RPBE": -3.77}, "the_same_from_half_of_N2_eV": {"r²SCAN+rVV10": 0.95, "rev-vdW-DF2": 1.01, "vdW-DF2": 1.24, "RPBE": 1.3}, "in_r²SCAN+rVV10": {"geometry": {"about": "A bond here is a distance within 0.4 Å of the sum of two covalent radii, or 0.3 Å with H.", "binding": "It is bonded to 1 N and 5 Ti of the surface. Within the slab 3 Ti–N bonds opened.", "bonds_to_the_surface": {"adsorbate N to surface Ti (which had 5 N among its neighbours)": {"ang": [2.14, 2.15, 2.19, 2.19], "bond_index_ICOBI": [0.4, 0.39, 0.29, 0.29]}, "adsorbate N to surface Ti (which had 6 N among its neighbours)": {"ang": [2.16], "bond_index_ICOBI": [0.41]}, "adsorbate N to surface N (which had bonds to 5 Ti)": {"ang": [1.4], "bond_index_ICOBI": [1.09]}}, "height_of_its_lowest_N_over_the_outermost_N_and_Ti_ang": 0.04, "largest_move_in_the_slab_but_for_H_ang": {"N": 1.35}, "shortest_distance_to_its_periodic_images_ang": 10.77}, "parts_of_the_energy_eV": {"straining_the_slab": 2.98, "joining_the_two_in_those_shapes": -6.82}, "rVV10's_term_within_the_whole_eV": -0.1, "bader_charges_e": {"net_on_the_adsorbate's_atoms": -1.23, "at_its_closest_bonds_before_and_after": {"surface Ti (which had 6 N among its neighbours)": [1.78, 1.79], "surface Ti (which had 5 N among its neighbours)": [1.84, 1.83], "surface N (which had bonds to 5 Ti)": [-1.78, -0.81]}}, "work_function_clean_and_covered_eV": [2.78, 3.11], "d_band_centre_of_the_clean_site_from_the_fermi_level_eV": {"Ti": 0.83}, "moments_muB": {"free_adsorbate": 3.0, "clean_slab": 0.0, "slab_with_the_adsorbate": 0.0, "of_which_on_the_adsorbate_by_hirshfeld": 0.0}, "vibrations": {"about": "Harmonic and unscaled. The slab is fixed but for atoms bonded to the adsorbate (unless 6.5 or more times as heavy as their partner), so some modes are partly the slab's. The zero-point change is with all of it fixed. The adsorbed list has only modes with over 12% of their kinetic energy on the adsorbate. Modes against the surface are rough, and those under 100 cm⁻¹ aren't listed.", "adsorbed_per_cm": [925], "change_of_zero_point_energy_on_adsorption_eV": 0.1}, "other_relaxed_structures": [{"binding": "It is bonded to 1 N and 2 Ti of the surface, in a hollow with no atom of the next layer beneath it.", "closest_bonds": ["adsorbate N to surface Ti (which had 5 N among its neighbours), 2.02 Å", "adsorbate N to surface Ti (which had 5 N among its neighbours), 2.02 Å"], "energy_from_the_same_zero_eV": -3.84}], "structure": {"about": "In Å, from the slab's nearest atom, with z along the outward normal.", "cell_ang": [[10.77, 0.0, 0.0], [0.0, 10.77, 0.0], [0.0, 0.0, 23.0]], "adsorbate": ["N 0.72 -0.48 -1.11"], "nearest_atoms_of_the_slab": ["N 0.00 0.00 0.00", "Ti 2.81 -0.02 -1.27", "Ti 1.09 -2.59 -1.27", "Ti 0.62 -0.42 -3.26", "Ti -1.44 -0.81 -1.16", "Ti 0.19 1.65 -1.15", "N 3.14 -2.10 -1.11", "N 2.71 -0.02 -3.26", "N 1.06 -2.50 -3.26", "N 2.30 2.05 -1.12", "N -1.01 -2.91 -1.11", "N -1.43 -0.84 -3.23", "N 0.22 1.65 -3.23", "N -1.93 1.29 -1.20", "Ti 3.12 -2.09 -3.27", "Ti 2.28 2.05 -3.26", "Ti -1.02 -2.90 -3.27", "Ti -1.84 1.23 -3.28"]}}, "as_the_other_functionals_relaxed_it": {"rev-vdW-DF2": {"lattice_longer_by_percent": 0.1, "bond_from_its_N_to_Ti_ang": 2.15}, "vdW-DF2": {"lattice_longer_by_percent": 2.5, "bond_from_its_N_to_Ti_ang": 2.2}, "RPBE": {"lattice_longer_by_percent": 1.2, "bond_from_its_N_to_Ti_ang": 2.17}}, "orbital_levels_from_the_vacuum_eV": {"about": "An empty level within 1.2 eV of the vacuum is left out.", "r²SCAN+rVV10": {"free_adsorbate": {"highest_filled": -8.85, "lowest_empty": -3.11}}}, "runs_below": "They are those on the slab with its adsorbate, and any that ran out of memory. The references' had like inputs, and are left out with their warnings. The first steps were stopped after six on purpose, which the DFT code can call a failure.", "run_times": ["relaxations with a learned potential, and not DFT (105 atoms): 7 s on one shared H100.", "search for poses with the learned potential PET-MAD-S 1.6.0 and D3 (105 atoms): 363 s on 16 vCPUs (AMD EPYC).", "r²SCAN+rVV10 first steps from several poses in the DFT code, 2 runs (105 atoms): 561 to 749 s each on 8 vCPUs (AMD EPYC).", "r²SCAN+rVV10 forces at displaced structures, for vibrations, in the DFT code, 2 runs (105 atoms): 1,714 to 3,410 s each on 8 vCPUs (AMD EPYC).", "r²SCAN+rVV10 single point, 2 runs (105 atoms): 1,011 to 1,012 s each on 16 vCPUs (AMD EPYC).", "r²SCAN+rVV10 single point (105 atoms): 495 s on 8 vCPUs (AMD EPYC).", "rev-vdW-DF2 relaxation (105 atoms): 162 s on 8 vCPUs (AMD EPYC).", "rev-vdW-DF2 single point (105 atoms): 134 s on 8 vCPUs (AMD EPYC).", "vdW-DF2 relaxation (105 atoms): 236 s on 8 vCPUs (AMD EPYC).", "vdW-DF2 single point (105 atoms): 194 s on 8 vCPUs (AMD EPYC).", "RPBE relaxation (105 atoms): 130 s on 8 vCPUs (AMD EPYC).", "RPBE single point (105 atoms): 122 s on 8 vCPUs (AMD EPYC)."]}